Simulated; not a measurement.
{"formula": "Ag4ZnIn", "space_group": "P4/mmm", "property": "relaxed structure and formation energy", "method": {"name": "r²SCAN", "program": "dft", "known_error": "On alloys and other crystals with few anions or none in our tests, it missed measured formation enthalpies by 0.05 eV per atom and volumes by 1.5% on average. Its competing phases and elements may have used any of our builds. Put on one zero, their energies agreed within 0.13 meV per atom in nine of ten, but about one magnetic run in fifty ended in another state."}, "notes": ["A learned potential took the relaxation's first steps, and DFT finished it. No distortion of lower symmetry was looked for, except any that an order of spins or orbitals brings, so the crystal may be unstable against one.", "The hull is built from a list of measured and predicted phases of these elements, in the same method. Most of those were relaxed by a learned potential and then loosely by DFT, which in a few left the potential's cell as it was.", "In our tests the cohesive energies of 22 transition metals missed by 0.4 eV per atom on average, and a compound carries its elements' errors in proportion.", "The states at the Fermi level are averaged over about 0.1 eV.", "A label such as Ag1 counts that element's sites, in the structure's order.", "The formation energy is relative to fcc Ag, hcp Zn and tetragonal In."], "caution": "Some of these results are doubtful; see the notes after them.", "structure": {"cell": {"a": 3.239, "c": 10.059}, "sites": [["Ag", "2g", 0, 0, 0.3149], ["Ag", "2h", 0.5, 0.5, 0.1451], ["Zn", "1a", 0, 0, 0], ["In", "1d", 0.5, 0.5, 0.5]], "relaxed_in": "r²SCAN", "before_relaxation": {"source": "a calculated one from the Alexandria database", "space_group": "Imma", "cell": {"a": 4.83, "b": 17.674, "c": 5.179}, "sites": [["Ag", "8h", 0, 0.0794, 0.4391], ["Ag", "8h", 0, 0.161, 0.9254], ["Zn", "4a", 0, 0, 0], ["In", "4e", 0, 0.25, 0.4385]]}}, "values": {"formation_energy_eV_per_atom": -0.014, "energy_above_hull_meV_per_atom": 39, "cohesive_energy_eV_per_atom": 2.57, "band_gap_eV": 0.0, "states_at_fermi_level_per_eV_per_atom": 0.25, "unenhanced_sommerfeld_coefficient_mJ_per_K2_per_mol_of_atoms": 0.6, "density_g_per_cm3": 9.63, "volume_Å3_per_atom": 17.59, "magnetic_order": "none", "dimensions_of_bonding": 3, "is_polar": false, "nearest_neighbours_Å": {"Ag–Zn": 2.72, "Ag–Ag": 2.86, "Ag–In": 2.95}, "neighbours": {"Ag1": "8 Ag (4 at 2.86 and 4 at 3.24 Å), 4 In at 2.95 Å and 1 Zn at 3.17 Å", "Ag2": "4 Zn at 2.72 Å and 9 Ag (4 at 2.86, 1 at 2.92 and 4 at 3.24 Å)", "Zn": "10 Ag (8 at 2.72 and 2 at 3.17 Å)", "In": "8 Ag at 2.95 Å and 4 In at 3.24 Å"}, "shortest_distances_of_other_pairs_Å": {"Zn–Zn": 3.24}, "lowest_mixture_of_other_formulas": [{"formula": "Ag3In", "space_group": "Pmmn", "share_of_atoms": 0.667, "formation_energy_eV_per_atom": -0.054, "structure_is_by_analogy": true}, {"formula": "Ag6Zn7", "space_group": "R-3m", "share_of_atoms": 0.271, "formation_energy_eV_per_atom": -0.052, "structure_is_from": "Alexandria"}, {"formula": "Ag2Zn", "space_group": "P-62m", "share_of_atoms": 0.062, "formation_energy_eV_per_atom": -0.038, "structure_is_from": "Alexandria"}], "energy_above_that_mixture_meV_per_atom": 39}, "notes_on_the_results": {"notes": ["The crystal's relaxation moved far from the starting structure.", "The crystal's relaxation began in space group Imma with 12 atoms in the primitive cell, and ended within 0.03 Å of the higher symmetry of space group P4/mmm.", "Another structure of this formula, one from Alexandria in space group P-1, lies 7 meV per atom below the crystal. That structure has a formation energy of −0.021 eV per atom and 17.6 Å³ per atom, and is listed with 6 atoms in its primitive cell. On its own mesh of k-points, that structure's gap is zero in r²SCAN.", "No lower state came from starting with parallel spins."]}, "run_times": {"relaxation_and_ground_state": ["The learned potential PET-MAD, first guess at the structure, which DFT may not use (12 atoms): 13 s on 4 vCPUs (AMD EPYC).", "r²SCAN single point, 9 runs: from 7 s (6 atoms, 288 k-points, light settings) to 34 s (12 atoms, 392 k-points) on 4 vCPUs (Intel Xeon), summing to 2.2 min.", "r²SCAN single point, 2 runs (12 atoms, 200 k-points, spin-polarised, light settings): 7 to 16 s each on 16 vCPUs (Intel Xeon).", "r²SCAN relaxation, 2 runs (12 atoms): 21 s (240 k-points, 8 steps) and 44 s (392 k-points, 11 steps) on 16 vCPUs (Intel Xeon).", "r²SCAN relaxation, 2 runs (6 atoms): 26 s (392 k-points, 9 steps) and 32 s (384 k-points, 13 steps) on 4 vCPUs (Intel Xeon).", "r²SCAN single point with band energies (6 atoms, 432 k-points, bands at 349 k-points): 11 s on 16 vCPUs (Intel Xeon).", "Together these used 40 vCPU-minutes."]}}